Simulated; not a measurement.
{"step": "CHCHCHC(CH)CHC* → CCHCHC(CH)CHC* + H*", "face": "Rh(111)", "about": "Part of a network of reactions for the thermal atomic layer deposition of Rh on itself. The slab was cut from the crystal at rev-vdW-DF2's lattice (a = 3.811 Å), and is 6.6 Å thick, with its lowest 50% of atoms held. In rev-vdW-DF2's tests of this slab with Cl, CO and an adatom, a finer k-mesh than the energies' moved an energy of adsorption by up to 0.01 eV (0.6%), a wider cell (where the site was the same) by 0.04 eV (2.1%), and more held layers by 0.06 eV (3.0%), where the percentages are of those energies' mean size. The clean slab has no moment in rev-vdW-DF2, but r²SCAN+rVV10 has a magnetic state that is 3 meV an atom lower, which isn't used.", "method": "Plane-wave PAW DFT in our DFT code. rev-vdW-DF2 made the structures and vibrations, from starts that learned potentials proposed, and r²SCAN+rVV10, optB88-vdW and RPBE are single points on those structures. optB88-vdW is close kin to rev-vdW-DF2, so their agreement shows little, and RPBE has no dispersion, so it binds large fragments too weakly. A star marks what is adsorbed. Each fragment is alone in its cell on a clean face, where a film that grows is crowded and rough. Energies are electronic, with no zero-point energy unless they say so. The slab is Rh64, with its lowest 32 atoms held, in a cell of 1.01 nm² by 22.5 Å, with a dipole correction. Its k-mesh is 2×2 shifted for structures and 3×3 shifted for energies, which are extrapolated from a Gaussian smearing of 0.2 eV. Each energy had a search for lower electronic states. rev-vdW-DF2's also tested for a magnet, and the other methods have spin only where it found one. Wavenumbers are with the slab held still, so by the reduced mass the stretch of a bond to one of its atoms is too low, by up to about half where that atom is much the lighter. Reactants and products are each at their lowest found, and apart, from runs that aren't among those timed here. Atoms count as bonded within 1.22 times the sum of their covalent radii plus 0.1 Å, and hollows of different stacking aren't told apart.", "search": "The learned potential PET-MAD began 18 scans and 40 guesses with the bonds half made, and refined the lowest, which it also tried at 24 other places. Another learned potential climbed from 32 copies of the lowest tops. DFT tried 2 of the lowest paths, and a lower one may exist. Moves between sites and conformers are taken to be faster than the step. One calculator jumped between all these structures, which is the likely cause of any warning on its trajectory's energy.", "known_errors": ["Against 15 barriers of small molecules on Ru, Rh, Ir and NiAl, derived from measurements (three are those of functionals that match molecular beams, one of them RPBE), the mean absolute error was 0.41 eV (46% of the mean size) in rev-vdW-DF2, 0.50 (55%) in r²SCAN+rVV10, 0.35 (39%) in optB88-vdW and 0.16 (18%) in RPBE. On average rev-vdW-DF2 put the 7 from the gas 0.56 eV (77%) too low, the 5 splittings on the surface 0.29 eV (31%) too low and the 3 recombinations 0.28 eV (22%) too high. In rev-vdW-DF2, 29 differences between them of over 0.2 eV (0.87 on average) were 58% off, and 86% had the right sign. So rev-vdW-DF2 missed our pass mark (0.2 eV and 25%, with differences under 50% off and 85% right in sign). RPBE met it. Trends between faces are barely tested. No measured case had a halogen, a precursor or a large ligand, or was on Mo or a silicide.", "A random 162 steps were searched again on PET-MAD alone, about three times as hard and from another seed. In rev-vdW-DF2 its top was over 0.1 eV lower (about 14% of a typical barrier) in 24, and that much higher in 11. Only 10 of the lower ones were converged saddles that lead to the products, and those were at most 0.5 eV lower.", "As a test of the program alone, VASP made r²SCAN+rVV10 single points on the same structures for 1099 steps of smaller fragments without spin. Its barriers differed from our DFT code's by a mean 0.004 eV (0.6% of their mean size), and by at most 0.03."], "outcome": "The top is a saddle that was converged on DFT's forces, with a negative curvature along its mode. DFT relaxations from its two sides gave the structures before and after it. Those could stop at 0.05 eV/Å, so either may be a shelf and no true minimum.", "top_above_the_reactants_eV": {"rev-vdW-DF2": 0.44, "r²SCAN+rVV10": 0.41, "optB88-vdW": 0.51, "RPBE": 0.49, "range": "0.10 eV, 22% of their mean size (0.10 eV without RPBE)"}, "reaction_energy_eV": {"rev-vdW-DF2": -0.14, "r²SCAN+rVV10": -0.21, "optB88-vdW": -0.07, "RPBE": -0.1, "range": "0.14 eV, 108% of their mean size (0.14 eV without RPBE)", "signs": "agree"}, "rates": {"about": "By transition-state theory, at kT/h over the highest in free energy of the top and the two sides, with no tunnelling, diffusion or count of equivalent paths. Where two fragments meet, a constant is per site, and is to be multiplied by both coverages. The adsorbate's atoms vibrate harmonically on a rigid slab, with imaginary modes and those under 50 cm⁻¹ raised to that, which understates the entropy of what is loosely bound.", "°C": [200, 300, 400], "forward": {"rev-vdW-DF2_zero_point_change_to_the_top_eV": -0.14, "rev-vdW-DF2_prefactor_over_the_top_at_300_°C_per_s": "9.8e+12", "log10_rate_constant_per_s": {"rev-vdW-DF2": [9.7, 10.4, 10.8], "r²SCAN+rVV10": [10.0, 10.6, 11.0], "optB88-vdW": [9.0, 9.8, 10.3], "RPBE": [9.2, 9.9, 10.5], "range": [1.0, 0.8, 0.7], "range_without_RPBE": [1.0, 0.8, 0.7]}}, "backward": {"rev-vdW-DF2_zero_point_change_to_the_top_eV": -0.02, "rev-vdW-DF2_prefactor_over_the_top_at_300_°C_per_s": "1.3e+13", "log10_rate_constant_per_s": {"rev-vdW-DF2": [7.1, 8.2, 9.0], "r²SCAN+rVV10": [6.6, 7.8, 8.6], "optB88-vdW": [7.1, 8.2, 8.9], "RPBE": [7.0, 8.1, 8.9], "range": [0.5, 0.4, 0.4], "range_without_RPBE": [0.5, 0.4, 0.4]}}}, "in_rev-vdW-DF2": {"apart": {"CHCHCHC(CH)CHC*": "C to 3 Rh (×2); C to 1 Rh (×4); C to 2 Rh", "CCHCHC(CH)CHC*": "C to 3 Rh (×2); C to 1 Rh (×4); C to 2 Rh", "H*": "H to 3 Rh"}, "along_the_path": {"before": {"eV_against_the_top_on_the_structures_mesh": -0.43, "parting_C11–H12_Å": 1.11, "bonded": "C to 3 Rh (×2); C to 1 Rh (×4); C to 2 Rh"}, "top": {"eV_against_the_top_on_the_structures_mesh": 0.0, "parting_C11–H12_Å": 1.59, "bonded": "C to 3 Rh (×2); C to 1 Rh (×4); C to 2 Rh; H to 1 Rh"}, "after": {"eV_against_the_top_on_the_structures_mesh": -0.63, "parting_C11–H12_Å": 3.26, "bonded": "C to 3 Rh (×2); C to 1 Rh (×4); C to 2 Rh; H to 3 Rh"}}, "at_the_top": {"bonds_to_the_slab_Å": {"C1–Rh(s)": [1.99, 2.01, 2.02], "C2–Rh(s)": [2.31], "C4–Rh(s)": [2.16], "C5–Rh(s)": [2.02, 2.03], "C7–Rh(s)": [2.23], "C9–Rh(s)": [2.22], "C11–Rh(s)": [1.98, 2.02, 2.04], "H12–Rh(s)": [1.63]}, "own_bonds_Å": {"C1–C2": 1.43, "C2–C4": 1.49, "C4–C5": 1.48, "C4–C7": 1.44, "C7–C9": 1.48, "C9–C11": 1.43}, "bader_charge_e": -0.79, "bader_charges_e": {"C1": -0.34, "C2": -0.05, "C4": -0.06, "C5": -0.19, "C7": -0.06, "C9": -0.04, "C11": -0.31}, "work_function_eV": {"clean": 5.43, "with_it": 4.51}, "d_band_centre_of_the_bonded_atoms_when_clean_eV": -1.77, "largest_move_of_a_slab_atom_Å": 0.24, "wavenumbers_cm-1": "802i 213 230 290 322 356 380 403 455 482 506 523 540 541 590 618 693 739 771 778 833 856 982 1063 1091 1112 1160 1217 1284 1302 1376 1831 2954 3041 3049 3060", "structure_Å": "C1 0.00 0.00 1.31; C2 -0.39 -1.10 2.13; H3 -1.17 -1.07 2.90; C4 0.57 -2.24 2.02; C5 1.92 -1.79 1.61; H6 2.58 -1.38 2.39; C7 0.33 -3.64 2.26; H8 -0.59 -3.94 2.77; C9 1.38 -4.68 2.15; H10 1.30 -5.54 2.83; C11 2.54 -4.48 1.34; H12 3.83 -5.27 1.86; Rh(s) -1.40 -0.74 0.08; Rh(s) 1.43 -0.63 0.03; Rh(s) -0.03 1.64 0.19; Rh(s) -0.08 -3.07 0.14; Rh(s) 2.72 -2.93 0.13; Rh(s) 1.24 -5.38 0.05; Rh(s) 3.99 -5.35 0.23"}}, "run_times": ["a search for a fragment's poses with the learned potential PET-MAD (76 atoms): 555 s on 16 vCPUs (AMD EPYC).", "a search for a step's saddles with the learned potential PET-MAD (76 atoms): 1,196 s on 16 vCPUs (Intel Xeon).", "rev-vdW-DF2 search for a saddle and its ends in our DFT code, with the learned potential PET-MAD choosing the steps (76 atoms): 491 s on 16 vCPUs (AMD EPYC).", "rev-vdW-DF2 relaxation of a slab in our DFT code (64 atoms): 27 s on 16 vCPUs (AMD EPYC).", "rev-vdW-DF2 single point on a slab in our DFT code, with a search for lower electronic states, 3 runs (64 to 76 atoms): 21 to 963 s each on 16 vCPUs (AMD EPYC, Intel Xeon).", "r²SCAN+rVV10 single point on a slab in our DFT code, with a search for lower electronic states, 2 runs (64 to 76 atoms): 103 to 442 s each on 16 vCPUs (AMD EPYC, Intel Xeon).", "optB88-vdW single point on a slab in our DFT code, with a search for lower electronic states, 2 runs (64 to 76 atoms): 43 to 48 s each on 16 vCPUs (AMD EPYC).", "RPBE single point on a slab in our DFT code, with a search for lower electronic states, 2 runs (64 to 76 atoms): 26 to 48 s each on 16 vCPUs (AMD EPYC).", "searches for saddles and their ends with a learned potential, and not DFT (76 atoms): 22 s on one shared H100.", "rev-vdW-DF2 force constants of an adsorbate by finite differences in our DFT code, 2 runs (76 atoms): 463 to 1,040 s each on 16 vCPUs (AMD EPYC)."]}